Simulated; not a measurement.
{"formula": "La2Pd6Sn", "space_group": "P-3m1", "property": "electric field gradients and quadrupole couplings", "method": {"name": "r²SCAN", "program": "our DFT code", "known_error": "In our tests on 74 crystals, 83 quadrupole couplings of various elements lay typically 10% from the measured ones, and within 25% four times in five, though small ones can be far off."}, "notes": ["The gradients are for atoms at rest. Vzz is the tensor's principal value of largest size. A coupling is the size of eQVzz/h, for the isotope's tabulated quadrupole moment Q (Stone, IAEA, INDC(NDS)-0833, 2021).", "Spin–orbit coupling is left out, which can move the gradients at and beside Sn. In our tests it moved some heavy elements' by next to nothing, and Bi's in Bi₂Se₃ by over half.", "The gradient at Pd is what is left of large parts that cancel. In our repeats of gradients over 0.3 × 10²¹ V/m² that passed our other checks, our DFT code's and VASP's sizes differed by over a quarter at 3 of 36 sites of Pd and 12 of 55 of Pt."], "caution": "Some of these results are doubtful; see the notes after them.", "values": {"sites": {"La": {"Vzz_1e21_V_per_m2": -1.05, "asymmetry": 0.0, "Vzz_axis": "along c", "isotope": "139La", "quadrupole_coupling_size_MHz": 5.24, "highest_NQR_line_MHz": 1.12}, "Pd": {"Vzz_1e21_V_per_m2": -9.93, "asymmetry": 0.8, "isotope": "105Pd", "quadrupole_coupling_size_MHz": 158, "highest_NQR_line_MHz": 43.3}, "Sn": {"Vzz_1e21_V_per_m2": -10.0, "asymmetry": 0.0}}}, "structure": {"cell": {"a": 5.808, "c": 6.166}, "sites": [["La", "2d", "1/3", "2/3", 0.1948], ["Pd", "6i", 0.1742, 0.8258, 0.6784], ["Sn", "1a", 0, 0, 0]], "relaxed_in": "r²SCAN", "starting_structure": "a calculated one from the Alexandria database"}, "ground_state": {"method": "r²SCAN", "program": "our DFT code", "energy_above_hull_meV_per_atom": 53, "magnetic_order": "none"}, "notes_on_the_results": {"notes": ["At Pd and Sn, a coarser mesh of k-points may change the gradient by up to a quarter, or by 0.04 × 10²¹ V/m² where it is small.", "Where the asymmetry is near 1, Vzz's sign and axis say little."]}, "run_times": {"this_property": ["Our DFT code, r²SCAN single point with electric field gradients, 2 runs (9 atoms): 15 s (1,152 k-points) and 20 s (2,496 k-points) on 16 vCPUs (AMD EPYC)."]}}